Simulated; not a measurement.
{"formula": "Na2CeYO4", "space_group": "P2/m", "property": "electric field gradients and quadrupole couplings", "method": {"name": "r²SCAN+U (U = 1 eV on Ce)", "program": "dft", "known_error": "In our tests on 74 crystals, none a known magnet or with a U, 83 quadrupole couplings lay typically 10% from the measured ones, but small ones can be far off, and in four salts with nearly degenerate d orbitals Fe's Mössbauer splittings were mostly 1.6 to 3 times too large."}, "notes": ["The gradients are for atoms at rest. Vzz is the tensor's principal value of largest size. A coupling is the size of eQVzz/h, for the isotope's tabulated quadrupole moment Q (Stone, IAEA, INDC(NDS)-0833, 2021). A site's number counts its element's sites in the structure's order.", "Spin–orbit coupling is left out, which can move the gradients at and beside Ce. In our tests it moved some heavy elements' by next to nothing, and Bi's in Bi₂Se₃ by over half.", "The gradients are those of the magnetic state, whose order, uneven filling of the orbitals or slight distortion can give a site a gradient or an asymmetry that the structure's symmetry forbids. Where it makes a site's atoms differ, the largest is given. An NQR line leaves out the hyperfine field of that order, which would split it.", "The remaining notes are on the crystal's structure and ground state.", "In our tests on UO₂, CeO₂ and CeF₃, the gap in r²SCAN+U was about 1 to 3 eV too narrow (against the measured gaps in Chen and Kaltsoyannis, J. Phys. Chem. C 126, 11426, 2022; Lukens et al., Chemical Science, 2023; and Itoh et al., Journal of Luminescence, 2009).", "r²SCAN+U can choose the wrong magnetic order, or give one to a crystal that really has none."], "caution": "Some of these results are doubtful; see the notes after them.", "structure": {"cell": {"a": 5.885, "b": 3.497, "c": 6.082, "beta": 110.22}, "sites": [["Na", "1a", 0, 0, 0], ["Na", "1f", 0, 0.5, 0.5], ["Ce", "1e", 0.5, 0.5, 0], ["Y", "1g", 0.5, 0, 0.5], ["O", "2m", 0.2825, 0, 0.7485], ["O", "2n", 0.2856, 0.5, 0.2712]], "relaxed_in": "r²SCAN+U (U = 1 eV on Ce)", "starting_structure": "a calculated one from the Alexandria database"}, "values": {"sites": {"Na1": {"Vzz_1e21_V_per_m2": 0.33, "asymmetry": 0.82, "Vzz_axis": "at 73° to its shortest bond (to O)", "isotope": "23Na", "quadrupole_coupling_size_MHz": 0.817, "highest_NQR_line_MHz": 0.452}, "Na2": {"Vzz_1e21_V_per_m2": 0.27, "asymmetry": 0.44, "Vzz_axis": "at 55° to its shortest bond (to O)", "isotope": "23Na", "quadrupole_coupling_size_MHz": 0.689, "highest_NQR_line_MHz": 0.355}, "Ce": {"Vzz_1e21_V_per_m2": null}, "Y": {"Vzz_1e21_V_per_m2": 6.59, "asymmetry": 0.11}, "O1": {"Vzz_1e21_V_per_m2": 1.28, "asymmetry": 0.83, "isotope": "17O", "quadrupole_coupling_size_MHz": 0.794, "highest_NQR_line_MHz": 0.216}, "O2": {"Vzz_1e21_V_per_m2": -1.18, "asymmetry": 0.07, "isotope": "17O", "quadrupole_coupling_size_MHz": 0.728, "highest_NQR_line_MHz": 0.218}}}, "ground_state": {"method": "r²SCAN+U", "program": "dft", "energy_above_hull_meV_per_atom": 37, "magnetic_order": "antiferromagnetic"}, "notes_on_the_results": {"notes": ["In 10²¹ V/m², Vzz comes out as +15.6 (asymmetry 0.39) at Ce. That isn't given as a value, since the f shell may be partly filled, and this calculation can't be relied on for which of its orbitals are filled.", "Where the asymmetry is near 1, Vzz's sign and axis say little.", "The remaining notes are on the crystal's structure and ground state.", "The electrons with a U may settle in several states, and this is the lowest that a search found in this cell."]}, "run_times": {"this_property": ["r²SCAN+U single point with electric field gradients (16 atoms, 180 k-points, spin-polarised): 43 s on 16 vCPUs (Intel Xeon)."]}}